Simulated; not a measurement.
{"material": "amorphous In₈₆Sn₁₄ oxide", "family": "amorphous oxide semiconductors", "design": {"base": "In", "second": "Sn", "second_percent": 14, "third": null, "third_percent": 0, "fourth": null, "fourth_percent": 0}, "nominal_atomic_percent": {"In": 33.46, "O": 61.09, "Sn": 5.45}, "method": "One cell of this glass, which learned potentials quenched from the melt and DFT then relaxed. One cell's values scatter about the glass's. Springs kept the hot anions from pairing. So fast a quench leaves more disorder than a real glass has, and the composition may really crystallise or unmix. VASP then calculated the cells in r²SCAN+rVV10 at one k-point, without spin. A cell counts as relaxed if no force is over 0.15 eV/Å. A learned potential proposes how the ions follow a strain or a field, and directions in which it slides are pinned. That can leave one cell's modulus a fifth too high. The moduli are Voigt's averages, an upper bound. Neighbours are counted within 1.32 times the cation's usual distance to its three nearest anions, and their means are over the cations. The mean bond length averages each kind of bond's median. The formation energy is from the elements' crystals and molecules, whose runs had their own cutoff and k-meshes, with no correction. The electrons' responses are plain r²SCAN's. The spectrum is of independent electrons on a finer mesh, with the empty bands raised by HSE06's shift. Tauc's line is fitted where α is 30,000 to 200,000 per cm, and no gap is given where it ends well below the cells' lowest transitions. The index is at 633 nm, from ε∞ in a finite field, with that spectrum's dispersion.", "check_against_measurements": {"summary": "Against measurements on dense films and bulk glasses of oxides and oxynitrides, this method's mean error, and its root-mean-square error in a change, were: density 1% low and 5% (45 cases); Young's modulus 18% low and 21% (29 cases); index 1% high and 3% (34 cases); dielectric constant κ 3% low and 37% (76 cases); Tauc gap 13% low and 23% (31 cases, and 1 with no value). Over amorphous materials of all sorts, they were 1% high and 2% for 50 bond lengths, and 1% high and 13% for 53 coordination numbers. No formation energy or thermal conductivity was compared.", "properties": {"density": {"bar": "met", "least_change_taken_as_resolved": "12%"}, "Young's modulus": {"bar": "missed, with an error in a change of 21% (23% among films), against a bar of 11% and 64% for predicting no change", "least_change_taken_as_resolved": "26%"}, "refractive index": {"bar": "missed, with an error in a change of 4.1% among films, against a bar of 3.5% and 19% for predicting no change", "least_change_taken_as_resolved": "7%"}, "dielectric constant κ": {"bar": "missed, with an error in a change of 37% (45% among films), against a bar of 15% and 90% for predicting no change", "least_change_taken_as_resolved": "57%"}, "mean bond length": {"bar": "missed, with an error in a change of 2.7% among films, against a bar of 2% and 22% for predicting no change", "least_change_taken_as_resolved": "4%"}, "mean coordination number": {"bar": "missed, with an error in a change of 13% (15% among films), against a bar of 10% and 69% for predicting no change", "least_change_taken_as_resolved": "17%"}}}, "atoms_in_the_cell": {"In": 34, "O": 63, "Sn": 6}, "density_g_per_cm3": 6.901, "youngs_modulus_gpa": 98.62, "mean_coordination": 5.75, "mean_bond_length_angstrom": 2.148, "formation_energy_ev_per_atom": -1.784, "bulk_modulus_gpa": 90.77, "shear_modulus_gpa": 37.387, "failures": [], "structure_from_the_learned_potential": {"cubic_cell_side_angstrom": 11.106, "positions_angstrom": {"In": [[3.435, 7.215, 5.625], [7.445, 10.842, 7.955], [9.013, 0.847, 1.388], [2.107, 4.847, 8.186], [7.986, 5.295, 7.325], [7.098, 7.997, 5.786], [4.618, 10.16, 6.747], [5.338, 2.287, 8.97], [5.245, 4.754, 6.033], [9.115, 10.741, 4.694], [0.474, 2.86, 0.353], [7.082, 2.388, 6.343], [8.339, 5.736, 10.599], [5.185, 7.146, 8.782], [5.945, 1.116, 3.801], [0.783, 8.088, 4.192], [0.469, 6.373, 10.848], [0.536, 4.658, 5.008], [5.967, 6.219, 2.813], [0.771, 1.545, 3.648], [8.432, 2.8, 9.481], [8.331, 8.716, 10.497], [5.199, 10.136, 10.414], [0.378, 9.631, 1.693], [6.146, 3.3, 1.218], [2.99, 4.851, 2.976], [3.271, 8.015, 1.043], [1.054, 10.269, 6.37], [3.523, 10.184, 3.477], [10.55, 11.074, 9.599], [3.282, 2.226, 5.669], [8.648, 3.48, 3.729], [3.366, 4.609, 0.002], [10.274, 7.932, 7.922]], "O": [[8.075, 7.595, 1.217], [10.599, 7.885, 2.6], [0.5, 3.973, 6.971], [1.774, 6.251, 4.356], [11.042, 10.585, 3.647], [8.876, 2.143, 7.501], [2.343, 3.239, 1.407], [3.244, 2.668, 7.866], [8.771, 7.104, 6.766], [6.137, 6.417, 6.975], [2.1, 3.391, 4.221], [4.162, 0.385, 5.045], [2.449, 9.142, 5.116], [1.42, 1.257, 5.749], [2.13, 8.85, 2.557], [1.257, 4.394, 10.192], [4.878, 1.975, 2.273], [2.352, 6.087, 1.221], [10.405, 2.746, 4.8], [7.643, 5.031, 2.476], [10.267, 0.134, 6.372], [4.775, 4.862, 1.692], [5.229, 7.902, 1.849], [5.191, 2.883, 5.117], [3.931, 10.511, 0.95], [3.832, 5.549, 9.345], [7.482, 7.6, 3.709], [2.294, 0.616, 2.611], [3.939, 8.374, 10.18], [10.008, 5.463, 0.862], [3.253, 5.239, 6.501], [8.383, 10.405, 2.739], [1.368, 8.366, 11.017], [5.631, 10.262, 3.237], [7.015, 7.131, 9.772], [3.508, 8.001, 7.62], [9.97, 5.244, 3.897], [2.734, 10.611, 7.668], [1.078, 6.759, 8.679], [5.857, 9.454, 8.45], [7.68, 2.242, 2.193], [7.841, 1.453, 4.659], [9.125, 4.699, 8.907], [9.856, 1.784, 10.629], [4.491, 2.806, 10.867], [1.757, 1.177, 10.775], [10.053, 10.302, 0.389], [9.018, 9.838, 8.844], [0.002, 8.463, 6.064], [7.209, 3.988, 10.726], [0.583, 9.55, 8.56], [5.838, 0.884, 7.169], [6.276, 3.748, 7.795], [9.818, 7.33, 9.926], [7.703, 9.957, 6.019], [6.979, 9.98, 0.371], [7.1, 1.183, 9.573], [4.213, 0.615, 9.569], [0.49, 1.39, 8.45], [7.584, 4.303, 5.483], [5.092, 8.562, 5.468], [10.613, 2.127, 2.077], [4.549, 5.838, 4.265]], "Sn": [[3.373, 1.382, 1.05], [9.185, 6.466, 2.514], [2.44, 1.11, 8.853], [10.758, 2.085, 6.714], [6.898, 9.101, 2.242], [2.189, 8.437, 9.064]]}}, "structure_relaxed_by_dft": {"cubic_cell_side_angstrom": 11.061, "positions_angstrom": {"In": [[3.425, 7.192, 5.589], [7.443, 10.824, 7.914], [8.918, 0.813, 1.361], [2.093, 4.838, 8.156], [7.968, 5.274, 7.297], [7.071, 7.964, 5.769], [4.61, 10.122, 6.699], [5.294, 2.275, 8.924], [5.218, 4.743, 6.016], [9.091, 10.678, 4.691], [0.387, 2.926, 0.395], [7.048, 2.388, 6.293], [8.319, 5.702, 10.57], [5.182, 7.133, 8.748], [5.945, 1.124, 3.74], [0.772, 8.056, 4.161], [0.493, 6.38, 10.824], [0.548, 4.637, 5.008], [5.974, 6.163, 2.809], [0.751, 1.542, 3.64], [8.361, 2.779, 9.45], [8.324, 8.682, 10.462], [5.226, 10.132, 10.368], [0.461, 9.663, 1.697], [6.067, 3.267, 1.198], [2.969, 4.835, 2.964], [3.294, 7.993, 1.022], [1.044, 10.231, 6.325], [3.524, 10.134, 3.455], [10.525, 11.039, 9.585], [3.278, 2.219, 5.645], [8.642, 3.429, 3.677], [3.324, 4.594, 11.054], [10.248, 7.909, 7.898]], "O": [[8.054, 7.517, 1.195], [10.591, 7.853, 2.526], [0.486, 3.964, 6.966], [1.77, 6.219, 4.323], [11.016, 10.512, 3.685], [8.805, 2.086, 7.495], [2.273, 3.228, 1.419], [3.227, 2.672, 7.838], [8.74, 7.085, 6.754], [6.112, 6.394, 6.944], [2.094, 3.36, 4.202], [4.14, 0.396, 4.997], [2.44, 9.103, 5.106], [1.411, 1.255, 5.742], [2.165, 8.774, 2.562], [1.248, 4.384, 10.144], [4.762, 1.976, 2.287], [2.329, 6.082, 1.2], [10.362, 2.735, 4.805], [7.646, 4.974, 2.449], [10.209, 0.127, 6.383], [4.743, 4.853, 1.674], [5.239, 7.85, 1.844], [5.185, 2.886, 5.078], [3.928, 10.463, 0.951], [3.819, 5.546, 9.306], [7.487, 7.551, 3.698], [2.16, 0.52, 2.517], [3.966, 8.366, 10.129], [10.02, 5.37, 0.855], [3.219, 5.21, 6.459], [8.375, 10.333, 2.745], [1.397, 8.389, 10.965], [5.626, 10.224, 3.208], [7.011, 7.1, 9.721], [3.514, 7.975, 7.572], [9.968, 5.205, 3.864], [2.732, 10.569, 7.64], [1.097, 6.757, 8.637], [5.865, 9.424, 8.404], [7.55, 2.169, 2.179], [7.842, 1.445, 4.629], [9.101, 4.661, 8.878], [9.784, 1.786, 10.611], [4.43, 2.793, 10.816], [1.692, 1.181, 10.73], [10.037, 10.257, 0.408], [8.998, 9.806, 8.815], [11.028, 8.43, 6.017], [7.159, 3.973, 10.692], [0.588, 9.534, 8.52], [5.802, 0.9, 7.143], [6.26, 3.738, 7.774], [9.806, 7.294, 9.904], [7.657, 9.925, 5.994], [6.994, 9.96, 0.397], [7.028, 1.148, 9.586], [4.165, 0.612, 9.552], [0.467, 1.42, 8.433], [7.588, 4.29, 5.445], [5.077, 8.536, 5.407], [10.461, 2.157, 2.125], [4.537, 5.811, 4.244]], "Sn": [[3.3, 1.363, 1.03], [9.191, 6.42, 2.492], [2.408, 1.112, 8.813], [10.694, 2.077, 6.704], [6.893, 9.04, 2.248], [2.208, 8.437, 9.016]]}}, "run_times": ["melt and quench on the learned potential PET-MAD-S 1.6 (with VASP's single points, to correct its pressure), 3 runs (100 atoms): 4,371 to 8,519 s each on 16 vCPUs (AMD EPYC, Intel Xeon).", "r²SCAN+rVV10 relaxation in VASP, 6 runs (100 to 103 atoms): 576 to 4,510 s each on 16 vCPUs (AMD EPYC, Intel Xeon).", "r²SCAN response to a field in VASP, 4 runs (100 to 103 atoms): 2,433 to 3,758 s each on 16 vCPUs (AMD EPYC).", "r²SCAN+rVV10 force constants in VASP, 4 runs (100 to 103 atoms): 875 to 1,228 s each on 16 vCPUs (AMD EPYC, Intel Xeon).", "r²SCAN+rVV10 elastic constants in VASP, 6 runs (100 to 103 atoms): 1,370 to 2,716 s each on 16 vCPUs (AMD EPYC, Intel Xeon).", "HSE06 levels in VASP, 4 runs (100 to 103 atoms): 242 to 372 s each on 16 vCPUs (AMD EPYC, Intel Xeon).", "r²SCAN optical spectrum in VASP, 4 runs (100 to 103 atoms): 1,944 to 2,217 s each on 16 vCPUs (AMD EPYC).", "melt and quench on the learned potential PET-MAD-S 1.6, 3 runs (103 atoms): 3,756 to 5,622 s each on 16 vCPUs (AMD EPYC, Intel Xeon)."]}